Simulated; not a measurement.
{"formula": "CsSrZnCl5", "space_group": "C2/c", "property": "orbital make-up of the electronic states", "method": {"name": "r²SCAN+rVV10, with Löwdin's projections of the states", "program": "our DFT code", "known_error": "In our tests on 61 crystals, our DFT code and VASP agreed within 0.05 eV on a centre and 1 point on a share nine times in ten, but another choice of orbitals often changes a share by 10 to 60% of itself, and typically moves a centre by 0.1 eV, or by 0.3 for an early metal's d and 0.7 for a metal's p."}, "notes": ["Our DFT code projects the states on free atoms' orbitals, made orthogonal by Löwdin's method, and our own script averages over energy, so counts and shares are approximate.", "A shell's centre is the mean energy of the middle 80% of its filled states, over all its element's atoms, and its marks are the means around their 10% and 90% points. Its count includes its share of the bonds, so a formally empty shell has one too.", "In our tests against measurement (in arXiv:1505.05245 and arXiv:2007.11150), r²SCAN put the d states of Zn and Cd 1.6 to 3.2 eV too high.", "Energies are from the valence-band top, and states are counted down to −17 eV. A shell may have gaps between its marks, so its centre is a mean and needn't be a level. Weight in a distant band can pull a mark far out, and the centre too.", "The shares of the highest filled and the lowest empty state are means over any states that are degenerate with them. Those within 0.3 eV can differ, since a flatter band nearby can outweigh that state.", "The empty d shell of Sr is projected on for the shares, and not for the counts.", "The empty d shell of Cs isn't projected on, so the other atoms' shares take in part of that weight.", "The d shell of Sr is wide enough to take in part of the neighbours' states, so its weight in the filled states can be too high.", "These states are calculated without spin–orbit coupling, which would split Cs 5p.", "The remaining notes are on the crystal's structure and ground state.", "The gap of a halide in r²SCAN+rVV10 is typically 25 to 35% too narrow, by our tests."], "caution": "Some of these results are doubtful; see the notes after them.", "values": {"filled_shells": {"Cs 5p": {"electrons_per_atom": 6.0, "centre_eV": -5.56, "lower_mark_eV": -5.6, "upper_mark_eV": -5.2}, "Zn 3d": {"electrons_per_atom": 10.0, "centre_eV": -4.53, "lower_mark_eV": -4.7, "upper_mark_eV": -3.3}, "Cl 3p": {"electrons_per_atom": 5.8, "centre_eV": -0.84, "lower_mark_eV": -2.5, "upper_mark_eV": -0.2}}, "shares_within_0.3_eV_of_the_valence_band_top_percent": {"Cl 3p": 95, "Zn 3d": 2, "Sr 4d": 1, "the rest": 2}, "shares_within_0.3_eV_of_the_conduction_band_bottom_percent": {"Sr 4d": 9, "Cl 3p": 7, "the rest": 83}, "shares_of_the_highest_filled_state_percent": {"Cl 3p": 95, "Zn 3d": 4, "the rest": 1}, "shares_of_the_lowest_empty_state_percent": {"Sr 4d": 9, "Cl 3p": 5, "the rest": 86}}, "structure": {"cell": {"a": 9.249, "b": 12.587, "c": 9.915, "beta": 113.96}, "sites": [["Cs", "4e", 0, 0.3541, 0.25], ["Sr", "4a", 0, 0, 0], ["Zn", "4e", 0, 0.6888, 0.25], ["Cl", "4e", 0, 0.0942, 0.25], ["Cl", "8f", 0.1105, 0.2109, 0.6267], ["Cl", "8f", 0.1783, 0.4156, 0.9301]], "relaxed_in": "r²SCAN+rVV10", "starting_structure": "a calculated one from the Alexandria database"}, "ground_state": {"method": "r²SCAN+rVV10", "program": "our DFT code", "energy_above_hull_meV_per_atom": 69, "magnetic_order": "none"}, "notes_on_the_results": {"notes": ["The highest energy at which Cs 5p holds most of the states is −5.47 eV, and the next band begins 0.80 eV above that.", "The rest of the states lies in shells that aren't named, such as most elements' outer s, or in no orbital, as between the atoms. At the conduction-band bottom it is so large that the named shells are a poor description. Most metals' empty p shells aren't projected on, so their neighbours' counts and shares take in part of that weight."]}, "run_times": {"this_property": ["Our DFT code, r²SCAN+rVV10 single point with density of states, 2 runs (16 atoms, 48 k-points, 384-point k-mesh for the density of states): 84 to 85 s each on 16 vCPUs (Intel Xeon).", "Of these, the runs added for the analysis of the shells (methods run: r²SCAN+rVV10) used 22 vCPU-minutes.", "Of these, the runs added for the analysis of the band edges (methods run: r²SCAN+rVV10) used 23 vCPU-minutes.", "A calculation may also rest on runs that weren't added for it."]}}